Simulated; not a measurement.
{"formula": "La6RhIn2", "space_group": "P-62m", "property": "orbital make-up of the electronic states", "method": {"name": "r²SCAN, with Löwdin's projections of the states", "program": "our DFT code", "known_error": "In our tests on 61 crystals, our DFT code and VASP agreed within 0.05 eV on a centre and 1 point on a share nine times in ten, but another choice of orbitals often changes a share by 10 to 60% of itself, and typically moves a centre by 0.1 eV, or by 0.3 for an early metal's d and 0.7 for a metal's p."}, "notes": ["Our DFT code projects the states on free atoms' orbitals, made orthogonal by Löwdin's method, and our own script averages over energy, so counts and shares are approximate.", "A shell's centre is the mean energy of the middle 80% of its filled states, over all its element's atoms, and its marks are the means around their 10% and 90% points. Its count includes its share of the bonds, so a formally empty shell has one too.", "Energies are from the Fermi level, and states are counted down to −12 eV, or −17 for La 5d, In 5s and In 5p. A shell may have gaps between its marks, so its centre is a mean and needn't be a level. Weight in a distant band can pull a mark far out, and the centre too.", "Densities of states are of both spins, and are converged to about 5%, except beside narrow peaks and in dips. Those at the Fermi level are averaged over about 0.1 eV, so beside a steep edge they take in its tail.", "The rest of the states lies in shells that aren't named, such as most elements' outer s, or in no orbital, as between the atoms. Most metals' empty p shells aren't projected on, so their neighbours' counts and shares take in part of that weight.", "The d shell of La is wide enough to take in part of the neighbours' states, so its weight in the filled states and at the Fermi level can be too high.", "The f shell of La is empty in the free atom, so its count is mixed in from other states, and its weight in the filled states and at the Fermi level depends much on the projection.", "These states are calculated without spin–orbit coupling, which would split In 5p.", "The remaining notes are on the crystal's structure and ground state.", "r²SCAN can give a metal moments that are too large, or that the real one lacks, and can choose the wrong order."], "caution": "The crystal's structure or ground state is in some doubt; see the notes after the results.", "structure": {"cell": {"a": 9.167, "c": 3.952}, "sites": [["La", "3f", 0.4042, 0, 0], ["La", "3g", 0.7643, 0, 0.5], ["Rh", "1a", 0, 0, 0], ["In", "2d", "1/3", "2/3", 0.5]], "relaxed_in": "r²SCAN", "starting_structure": "a calculated one from the Alexandria database"}, "values": {"filled_shells": {"La 5d": {"electrons_per_atom": 2.2, "centre_eV": -1.29, "lower_mark_eV": -3.6, "upper_mark_eV": -0.2}, "La 4f": {"electrons_per_atom": 0.1, "centre_eV": -1.16, "lower_mark_eV": -2.9, "upper_mark_eV": -0.1}, "Rh 4d": {"electrons_per_atom": 8.3, "centre_eV": -2.64, "lower_mark_eV": -3.0, "upper_mark_eV": -1.9}, "In 5s": {"electrons_per_atom": 1.2, "centre_eV": -5.21, "lower_mark_eV": -5.8, "upper_mark_eV": -3.8}, "In 5p": {"electrons_per_atom": 2.1, "centre_eV": -1.19, "lower_mark_eV": -2.4, "upper_mark_eV": -0.3}}, "states_at_the_fermi_level_per_eV_per_atom": 1.09, "mean_states_per_eV_per_atom_in_ranges_from_the_fermi_level": {"−1.5 to 0 eV": 0.97, "−0.3 to 0 eV": 1.1, "0 to 0.3 eV": 0.99, "0 to 1.5 eV": 1.24}, "shares_at_the_fermi_level_percent": {"La 5d": 69, "In 5p": 12, "La 4f": 7, "Rh 4d": 2, "In 5s": 1, "the rest": 9}, "states_at_the_fermi_level_per_eV_per_atom_of_its_element": {"La 5d": 1.12, "La 4f": 0.11, "Rh 4d": 0.22, "In 5s": 0.041, "In 5p": 0.58}}, "ground_state": {"method": "r²SCAN", "program": "our DFT code", "energy_above_hull_meV_per_atom": 40, "magnetic_order": "antiferromagnetic", "kind_of_order_is_decided_in_this_method": false}, "notes_on_the_results": {"notes": ["Within 1.5 eV of the Fermi level the density of states, per eV and atom and averaged over about 0.1 eV, is highest (1.85) at the upper end of that range. Within 1.5 eV of the Fermi level it is lowest (0.63) at −0.90 eV.", "The remaining notes are on the crystal's structure and ground state.", "The magnetic order is undecided, since the lowest states are too close to rank with confidence.", "In its magnetic order, a distortion shifts atoms by up to 0.02 Å, which is averaged out in the structure that is given."]}, "run_times": {"this_property": ["Our DFT code, r²SCAN single point with density of states, 2 runs (18 atoms, 108 k-points, 595-point k-mesh for the density of states, spin-polarised): 11 to 13 min each on 16 vCPUs (AMD EPYC)."]}}